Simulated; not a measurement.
{"formula": "SrPd2Zn4", "space_group": "P4_2/mnm", "property": "optical response and colour of a metal", "method": {"name": "r²SCAN", "program": "dft", "known_error": "In our tests on 21 metals, its reflectance near 633 nm missed the measured one by 4 percentage points in the median, but by 19 to 28 in copper, TiN and AuAl₂, and in an earlier test by 38 in VN."}, "notes": ["The spectrum is that of independent particles, without local fields or spin–orbit coupling. The free electrons' damping isn't calculated, but taken as 0.1 eV. The transitions between bands are smeared by 0.1 eV, and their lifetimes, which would smooth peaks and dips, are left out.", "A reflectance is a flat surface's at normal incidence, and the colour is that of its mirror reflection in daylight. They and ε are means over polarisations. The film is free-standing and has that mean ε, and the sunlight is AM1.5G. The sphere is far smaller than the wavelength, and a value for a range is a mean over photon energy. The dip is the lowest clear local minimum from 390 to 750 nm, and its place is only rough.", "The lowest plasmon is taken as the first energy at which ε₁ rises through zero with an ε₂ under 2, or under 5 if that zero is sharp. The strongest peak of energy loss can lie far higher."], "structure": {"cell": {"a": 7.713, "c": 4.142}, "sites": [["Sr", "2a", 0, 0, 0], ["Pd", "4f", 0.2751, 0.2751, 0], ["Zn", "8i", 0.1454, 0.591, 0]], "relaxed_in": "r²SCAN", "starting_structure": "a calculated one from the Alexandria database"}, "values": {"unscreened_plasma_energy_of_free_electrons_eV": 6.01, "least_unscreened_plasma_energy_over_polarisations_eV": 5.35, "polarisation_of_plasmon_and_onset": "along c", "lowest_plasmon_eV": 6.64, "interband_onset_eV": null, "reflectance_percent": {"450 nm": 50, "550 nm": 59, "633 nm": 61, "650 nm": 60}, "permittivity_at_633_nm": {"ε1": -6.5, "ε2": 16}, "dip_in_reflectance": {"wavelength_nm": 440, "reflectance_percent": 49}, "interband_ε2": {"0.5 eV": 44, "0.75 eV": 24, "1 eV": 19, "1.25 eV": 18, "1.5 eV": 14, "2 eV": 15, "3 eV": 11, "5 eV": 4.8}, "plasmonic_quality_−ε1/ε2_at_633_nm": 0.4, "colour_CIELAB": {"L*": 81, "a*": -1, "b*": 8, "C*": 8}, "sunlight_absorbed_by_an_opaque_piece_percent": 35, "daylight_through_a_10_nm_film_percent": 31, "width_of_hyperbolic_range_eV": 0.0, "absorption_of_a_small_sphere_in_water_um2_per_um3": {"400 to 700 nm": 21, "700 to 1350 nm": 6.1}, "mean_interband_ε2_from_800_to_2500_nm": 22}, "ground_state": {"method": "r²SCAN", "program": "dft", "energy_above_hull_meV_per_atom": 6, "magnetic_order": "none"}, "notes_on_the_results": {"notes": ["The free electrons' plasma energy is 6.01 eV (5.4 across c and 7.1 along c). The plasmon is given for light polarised along c, where the crystal conducts best. With the transitions between bands, the lowest plasmon lies at 6.64 eV, where that polarisation's ε₁ rises through zero and ε₂, with the free electrons' part, is 2.2. With such a loss a zero counts only if its width is under a fifth of its energy, and this one's width is 0.93 eV. By axis, the lowest plasmons are: none under 8 eV (a zero at 1.76 eV is too damped) across c and 6.64 eV along c.", "For light polarised along c, the ε₂ of the transitions between bands is already over 1 at 0.3 eV, the lowest energy that is looked at, so no onset is given. A clear window, in which it stays under 1 just above the plasmon, is looked for only where the plasmon lies under 5 eV.", "At 633 nm, by axis, ε is −1.7 + 18i across c and −16 + 12i along c. Depending on the polarisation, it reflects 54% across c and 76% along c, a contrast of 22 points.", "The absorption of a small sphere of it in water has no strong, clear peak between 0.5 and 5 eV, but rises to 104 μm² per μm³ by 5 eV. The sphere's plasmon needs ε₁ near −3.5 and a small ε₂.", "From 6.64 eV to 7.00 eV, ε₁ is negative for one polarisation and positive for another, and that is the widest of several such stretches. But to count as hyperbolic it has to be larger in size than ε₂ in both, and no such range is 0.05 eV wide. Within that stretch it comes nearest at 6.84 eV, where ε is −0.97 + 2.7i across c and 1.1 + 3.1i along c."]}, "run_times": {"this_property": ["r²SCAN single point with independent-particle optics (14 atoms, 224 k-points, 112-point k-mesh for the optics, 199 bands, k·p interpolation between the k-points): 2.9 min on 4 vCPUs (AMD EPYC)."]}}